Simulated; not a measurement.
{"conductor": "Ti (hcp)", "space_group": "P6_3/mmc (194)", "shape": "a free-standing wire along [2-1-10]", "atoms_in_the_bare_cut's_repeat": "Ti5", "nominal_diameter_nm_at_r²SCAN's_lattice": 0.61, "series": ["The wires of Ti (hcp) along [2-1-10]"], "about": "The ballistic conductance counts the channels that are open along the current, with the atoms at rest. It's the most that this perfect periodic structure could pass, with ideal contacts, and isn't a resistivity: a real line conducts far less once it's longer than a mean free path, and roughness can scatter its surface's states most.", "method": "Plane-wave PAW DFT in VASP, in r²SCAN, PBEsol and RPBE, at 450 eV, with the datasets Ti_pv, about 11 Å of vacuum and no dipole correction. The structure is r²SCAN's, and in PBEsol and RPBE it's scaled evenly to that method's own bulk volume, without being relaxed again. The self-consistent run, which gives the work function, has a Gaussian smearing of 0.06 eV, and k-points that span 60 Å or more. In its fixed potential we took the bands and their slopes at 102 k-points in r²SCAN, on a mesh that is 6 times as fine near the Fermi level. Our own script then continued each level linearly across its cell of that mesh, found the chemical potential at 300 K, and averaged the number of open channels over the electrons' energies. The bulk's values are calculated likewise, along the same direction. The nominal diameter and cross-section are those of a cylinder that holds the conductor's atoms at the bulk's mean volume for an atom. The excess energy is at 0 K, over as much of the bulk crystal as its atoms make. 1 fΩ m² is 10⁻¹⁵ Ω m², and one quantum is 77.5 µS.", "structure_found_by": "Of the round cuts of about this diameter through the crystal, we took the one that breaks the fewest bonds for its girth, by a count of bonds and not by DFT. It keeps r²SCAN's bulk lattice along its axis, in the shortest repeat. PBEsol relaxed all its atoms, both as cut and from a shaken start with no symmetry. The shaken one ended 0.094 eV lower, and r²SCAN then relaxed that. Longer repeats and other packings weren't searched, so it needn't be the lowest form, and a real wire might reconstruct or break up. r²SCAN's relaxation has 0.1 eV of smearing, and k-points that span 80 Å or more. With those it also tried a start with parallel moments and one with mixed signs. The cell is 0.285 eV lower with moments, so it was relaxed again with them, and the other methods start from those. Each method's final run also started from larger moments, whose state is taken, with no further relaxation, if it's over 3 meV lower. r²SCAN was also searched again with its final run's settings, from parallel and mixed moments, and the lowest settled state is taken if it's over 3 meV lower, in that method alone and with no further relaxation. Another magnetic order may be lower still.", "tests": "Our sums gave free electrons' exact conductance within 1% in one, two and three dimensions, but they can miscount at a node or a small gap, usually upwards, unless the mesh there is very fine. Several metals' bulk conductances are within about 1% of those that a second code, our DFT code, gave by another method, and CoSi's and CuAl2's within 3%. A finer mesh moved most tested bulks' by at most about 1%. In six wires, of Cu, Ru, Mo, NiAl, CoSi and NbAs, a cutoff of 600 eV, 5 Å more vacuum or denser k-points in the self-consistent run moved r²SCAN's conductance by at most 1.3%, its excess energy by 0.2% and its work function by 0.09 eV (2%). Two other settings matter more. ", "lab_check": "The conductance hasn't been checked against measurements. The work functions missed our check, on 24 clean faces of ten elements, in films of 1.5 nm or more, against Derry, Kern and Worth's recommended values (as arXiv:1902.07811 quotes them). On average r²SCAN's were 0.28 eV (5.9%) off, PBEsol's 0.20 eV (4.2%) and RPBE's 0.41 eV (8.7%), mostly too low, where our mark was 5%. Their changes between faces were 38 to 43% off, against a mark of 35%, though about 89% had the right sign.", "doubts": ["Some of these results are doubtful; see the notes after them."], "results": {"r²SCAN": {"ballistic_conductance_along": {"[2-1-10]": {"in_quanta_of_2e2_over_h": 2.89, "per_area_of_the_cross_section_per_fOhm_m2": 0.759, "the_bulk's_per_fOhm_m2": 0.612, "over_the_bulk's": 1.24, "quanta_with_the_chemical_potential_shifted_by_eV": {"-0.2": 3.19, "-0.1": 3.03, "+0.1": 2.9, "+0.2": 3.36}, "percent_in_the_up_spin": 36, "conductivity_over_the_bulk's_if_all_states_had_one_lifetime": 1.36}}, "the_bulk's_density_of_states": 0.801, "work_function_eV": 3.6, "excess_energy_eV_per_atom": 1.52, "excess_energy_per_nominal_surface_J_m2": 2.15, "moments_in_the_atoms'_spheres_muB": {"least": -0.48, "most": 1.71, "sum": 1.55}}, "PBEsol": {"lengths_scaled_by": 0.9885, "ballistic_conductance_along": {"[2-1-10]": {"in_quanta_of_2e2_over_h": 3.26, "per_area_of_the_cross_section_per_fOhm_m2": 0.876, "the_bulk's_per_fOhm_m2": 0.653, "over_the_bulk's": 1.34, "quanta_with_the_chemical_potential_shifted_by_eV": {"-0.2": 3.22, "-0.1": 3.17, "+0.1": 3.52, "+0.2": 3.23}, "percent_in_the_up_spin": 57, "conductivity_over_the_bulk's_if_all_states_had_one_lifetime": 1.09}}, "density_of_states_at_the_chemical_potential_per_eV_and_atom_of_the_conductor": 1.3, "the_bulk's_density_of_states": 0.924, "work_function_eV": 3.65, "excess_energy_eV_per_atom": 1.545, "excess_energy_per_nominal_surface_J_m2": 2.24, "moments_in_the_atoms'_spheres_muB": {"least": -0.07, "most": 1.41, "sum": 1.55}}, "RPBE": {"lengths_scaled_by": 1.0106, "ballistic_conductance_along": {"[2-1-10]": {"in_quanta_of_2e2_over_h": 3.63, "per_area_of_the_cross_section_per_fOhm_m2": 0.933, "the_bulk's_per_fOhm_m2": 0.62, "over_the_bulk's": 1.5, "quanta_with_the_chemical_potential_shifted_by_eV": {"-0.2": 3.57, "-0.1": 3.23, "+0.1": 3.5, "+0.2": 3.46}, "percent_in_the_up_spin": 59, "conductivity_over_the_bulk's_if_all_states_had_one_lifetime": 1.34}}, "density_of_states_at_the_chemical_potential_per_eV_and_atom_of_the_conductor": 1.43, "the_bulk's_density_of_states": 0.956, "work_function_eV": 3.49, "excess_energy_eV_per_atom": 1.346, "excess_energy_per_nominal_surface_J_m2": 1.87, "moments_in_the_atoms'_spheres_muB": {"least": -0.16, "most": 1.53, "sum": 1.67}}}, "agreement_on_the_conductance_per_area": {"[2-1-10]": {"range_across_methods_as_percent_of_their_mean": 20, "it_is": "above the bulk's in every method"}}, "inside_the_wire": {"about": "In r²SCAN. The shares of the conductance along [2-1-10] weigh each state by its projections on the atoms' spheres, which favour d orbitals.", "a_bond_joins_atoms_of_the_ideal_cut_within_A": 3.45, "percent_of_the_bulk's_bonds_lost": 43, "mean_change_in_a_bond's_length_percent": -3.7, "widest_distance_across_between_nuclei_A": 4.5, "percent_of_atoms_that_lost_a_bond": 100, "percent_of_the_conductance_on_those": 100}, "structure_in_r²SCAN": {"repeat_A": [[2.9357, 0.0, 0.0]], "currents'_directions": {"[2-1-10]": [1.0, 0.0, 0.0]}, "atoms_A": [["Ti", 1.679, 3.106, 7.872], ["Ti", 1.643, 4.918, 5.272], ["Ti", 0.115, 5.417, 7.448], ["Ti", 0.154, 2.815, 5.66], ["Ti", 0.898, 4.647, 9.733]], "their_moments_muB": [0.39, -0.48, 0.39, -0.45, 1.71]}, "notes_on_the_results": {"doubts": ["An atom moved by 0.7 Å from the ideal cut, so this has partly rebuilt itself, and may no longer have the named faces or the crystal's packing.", "It has moments in r²SCAN, unlike the bulk in these runs. r²SCAN tends to overestimate a metal's moments, so they may be too large or spurious.", "In r²SCAN a start from larger moments didn't settle or gave no result."]}, "run_times": ["r²SCAN relaxation of a bulk crystal, in VASP, 2 runs (2 atoms): 20 to 37 s each on 16 vCPUs (Intel Xeon).", "r²SCAN bands of a bulk crystal, in VASP (2 atoms): 178 s on 16 vCPUs (AMD EPYC).", "PBEsol relaxation of a bulk crystal, in VASP, 2 runs (2 atoms): 11 to 24 s each on 16 vCPUs (AMD EPYC, Intel Xeon).", "PBEsol bands of a bulk crystal, in VASP (2 atoms): 70 s on 16 vCPUs (AMD EPYC).", "RPBE relaxation of a bulk crystal, in VASP, 2 runs (2 atoms): 8 to 22 s each on 16 vCPUs (AMD EPYC, Intel Xeon).", "RPBE bands of a bulk crystal, in VASP (2 atoms): 111 s on 16 vCPUs (Intel Xeon).", "PBEsol relaxation of a wire, in VASP, 2 runs (5 atoms): 191 to 217 s each on 16 vCPUs (Intel Xeon).", "r²SCAN relaxation of a wire, in VASP, 2 runs (5 atoms): 299 to 359 s each on 16 vCPUs (AMD EPYC).", "r²SCAN single point of a wire, in VASP, 5 runs (5 atoms): 425 to 1,894 s each on 16 vCPUs (AMD EPYC, Intel Xeon).", "r²SCAN relaxation of a wire, in VASP, which ended unfinished (5 atoms): 2,315 s on 16 vCPUs (Intel Xeon).", "r²SCAN bands of a wire, in VASP (5 atoms): 1,161 s on 16 vCPUs (AMD EPYC).", "r²SCAN single point of a bulk crystal, in VASP (2 atoms): 87 s on 16 vCPUs (AMD EPYC).", "PBEsol bands of a wire, in VASP (5 atoms): 446 s on 16 vCPUs (Intel Xeon).", "PBEsol single point of a wire, in VASP (5 atoms): 80 s on 16 vCPUs (Intel Xeon).", "PBEsol single point of a bulk crystal, in VASP (2 atoms): 44 s on 16 vCPUs (AMD EPYC).", "RPBE bands of a wire, in VASP (5 atoms): 1,092 s on 16 vCPUs (Intel Xeon).", "RPBE single point of a wire, in VASP (5 atoms): 81 s on 16 vCPUs (Intel Xeon).", "RPBE single point of a bulk crystal, in VASP (2 atoms): 44 s on 16 vCPUs (Intel Xeon)."]}